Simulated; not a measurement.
{"formula": "Ba2ZnReO6", "space_group": "Fm-3m", "property": "lattice thermal conductivity", "of": {"temperature_K": 300}, "method": {"name": "harmonic phonons by finite displacements in r²SCAN", "program": "Our DFT code for the forces and phonopy 4.13 for the interpolation, with our own scripts for the force constants and sums", "known_error": "In our tests of r²SCAN, 11 of 136 crystals with a measured structure had an imaginary mode, and in 7 crystals whose lowest mode was at 20i to 73i cm⁻¹, VASP's lay within 9 cm⁻¹ of it."}, "notes": ["Its magnetic state has less symmetry than its space group, as has any distortion that comes with it, which can split modes, and where it makes two kinds of one named point, the softer is listed.", "The values leave out spin–orbit coupling.", "The remaining notes are on the crystal's structure and ground state.", "The magnetic orders were compared without spin–orbit coupling, which is strong on Re, and can change which is lowest.", "r²SCAN can choose the wrong magnetic order, or give one to a crystal that really has none."], "caution": "Some of these results are doubtful; see the notes after them.", "structure": {"cell": {"a": 8.102}, "sites": [["Ba", "8c", 0.25, 0.25, 0.25], ["Zn", "4a", 0, 0, 0], ["Re", "4b", 0.5, 0.5, 0.5], ["O", "24e", 0.2623, 0, 0]], "relaxed_in": "r²SCAN", "starting_structure": "a calculated one from the Materials Project"}, "values": {"conductivity_W_per_m_K": null}, "ground_state": {"method": "r²SCAN", "program": "our DFT code", "energy_above_hull_meV_per_atom": 3, "magnetic_order": "ferromagnetic"}, "notes_on_the_results": {"notes": ["No conductivity was calculated, since the Boltzmann equation needs every phonon to be real.", "With so small a gap the electrons are smeared by 0.15 eV, as a metal's are, which can put some of them across it.", "There are imaginary modes at 1 of the 4 wavevectors that were calculated. The lowest calculated mode is 427i cm⁻¹ at X. It has 100% of its kinetic energy on O, and moves the atoms mostly across the wavevector. O moves furthest. So the crystal, as calculated, would distort at 0 K.", "In a magnet with a gap, an imaginary mode of over half the spectrum's highest frequency may mean that the electrons' calculated state is itself unstable, or nearly so, to another order of charges or orbitals. Its size may then be far off, and it needn't show that the real crystal distorts.", "The remaining notes are on the crystal's structure and ground state.", "A distortion to a lower symmetry strains the crystal by up to 0.5% and shifts atoms by up to 0.01 Å, which is averaged out in the structure that is given.", "Without a U, the gap in r²SCAN of a compound with moments on an open d shell can be several times too narrow."]}, "run_times": {"this_property": ["Our DFT code, r²SCAN single point (10 atoms, 8×8×8 k-mesh, spin-polarised): 35 s on 4 vCPUs (AMD EPYC).", "Our DFT code, r²SCAN single point, 34 runs (spin-polarised): from 29 s (10 atoms, 8×8×8 k-mesh) to 87 s (20 atoms, 256 k-points) on 16 vCPUs (AMD EPYC), summing to 36 min.", "phonopy, phonon spectrum and thermal properties from given force constants (10 atoms): 2 s on 4 vCPUs (AMD EPYC).", "phonopy, phonon density of states from given force constants (10 atoms): 2 s on 4 vCPUs (AMD EPYC).", "Together these used 9.7 vCPU-hours."]}}